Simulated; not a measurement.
{"formula": "Ag", "space_group": "Fm-3m", "property": "relaxed structure and ground state", "method": {"name": "r²SCAN", "program": "VASP 6.6.1", "in_general": "The crystal is relaxed with density functional theory in VASP, a plane-wave PAW code, using r²SCAN, a meta-GGA functional, with spin. DFT starts from a learned potential's guess (PET-MAD or PET-OMat) where that lies near the starting structure, and from the starting structure too where the guess goes far. A few collinear magnetic orders are tried wherever a moment survives, and the relaxation keeps the starting symmetry unless such an order lowers it. All this is at 0 K, for perfectly ordered crystals, without zero-point energy, spin–orbit coupling, a Hubbard U or long-range dispersion forces. VASP gives the energies, forces and stresses, and our own optimiser moves the atoms and the cell, with the stress corrected for the finite cutoff."}, "values": {"volume_Å3_per_atom": 17.3, "density_g_per_cm3": 10.35, "formation_energy_eV_per_atom": -0.001, "cohesive_energy_eV_per_atom": 2.87, "band_gap_eV": 0.0, "magnetic_order": "none"}, "structure": {"cell": {"a": 4.106}, "sites": [["Ag", "4a", 0, 0, 0]], "relaxed_in": "r²SCAN", "starting_structure": "a measured one from the Crystallography Open Database", "before_relaxation": {"space_group": "Fm-3m", "cell": {"a": 4.086}, "sites": [["Ag", "4a", 0, 0, 0]]}}, "measured": ["Measured at 293 K: a = 4.086 Å (Suh et al., Journal of Materials Science, 1988; COD 9013045). The relaxed volume is 1.5% larger."], "notes_on_the_results": {"notes": ["Relaxed Ag: space group Fm-3m, 1 atom in the primitive cell, 17.30 Å³ per atom, 10.35 g/cm³", "Neighbours: Ag has 12 Ag at 2.90 Å [cuboctahedron].", "Formation energy: −0.001 eV per atom, from fcc Ag (space group Fm-3m).", "Magnetism: no moments. No lower state came from starting with parallel spins.", "Band gap (r²SCAN): none, so it is a metal. The density of states at the Fermi level, averaged over about 0.1 eV, is 0.26 per eV per atom."]}, "run_times": {"this_calculation": ["VASP, r²SCAN single point, 3 runs (1 atom, light settings): from 13 s (13×13×13 k-mesh) to 21 s (7×7×7 k-mesh, spin-polarised) on 16 vCPUs, summing to 50 s.", "The learned potential PET-OMat, finite-difference Hessian to precondition DFT's relaxation, 2 runs (1 atom): 8 to 9 s each on 4 vCPUs (AMD EPYC).", "VASP, r²SCAN relaxation, 2 runs (1 atom, 2 steps): 33 s (14×14×14 k-mesh) and 41 s (18×18×18 k-mesh) on 16 vCPUs (AMD EPYC).", "VASP, r²SCAN single point with band energies (1 atom, 14×14×14 k-mesh, bands at 199 k-points): 26 s on 16 vCPUs (AMD EPYC).", "Together these used 41 vCPU-minutes."]}}